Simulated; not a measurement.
{"formula": "Na2CdSnS4", "space_group": "I-4", "property": "relaxed structure and ground state", "method": {"name": "r²SCAN", "program": "dft", "spin_orbit_shift_from": {"band gap": "r²SCAN+SOC", "formation energy": "r²SCAN+SOC"}, "in_general": "The crystal is relaxed with density functional theory in a plane-wave PAW code, using r²SCAN, a meta-GGA functional, with spin. DFT starts from a learned potential's guess (PET-MAD or PET-OMat) where that lies near the starting structure, and from the starting structure too where the guess goes far. A few collinear magnetic orders are tried wherever a moment survives, and the relaxation keeps the starting symmetry unless such an order lowers it. All this is at 0 K, for perfectly ordered crystals, without zero-point energy, spin–orbit coupling, a Hubbard U or long-range dispersion forces."}, "values": {"volume_Å3_per_atom": 26.72, "density_g_per_cm3": 3.15, "formation_energy_eV_per_atom": -0.951, "cohesive_energy_eV_per_atom": 3.24, "band_gap_eV": 2.45, "least_direct_gap_eV": 2.45, "formation_energy_with_spin_orbit_eV_per_atom": -0.949, "band_gap_with_spin_orbit_eV": 2.45, "magnetic_order": "none"}, "structure": {"cell": {"a": 6.446, "c": 10.29}, "sites": [["Na", "2a", 0, 0, 0], ["Na", "2c", 0, 0.5, 0.25], ["Cd", "2b", 0, 0, 0.5], ["Sn", "2d", 0, 0.5, 0.75], ["S", "8g", 0.2112, 0.2649, 0.6262]], "relaxed_in": "r²SCAN", "starting_structure": "a calculated one from the Materials Project", "before_relaxation": {"space_group": "C2", "cell": {"a": 9.004, "b": 10.498, "c": 6.467, "beta": 133.8}, "sites": [["Na", "2a", 0, 0, 0], ["Na", "2b", 0, 0.2537, 0.5], ["Cd", "2a", 0, 0.4873, 0], ["Sn", "2b", 0, 0.7374, 0.5], ["S", "4c", 0.2115, 0.6117, 0.4719], ["S", "4c", 0.2296, 0.8597, 0.9403]]}}, "notes_on_the_results": {"notes": ["Relaxed Na₂CdSnS₄: space group I-4, 8 atoms in the primitive cell, 26.72 Å³ per atom, 3.15 g/cm³", "The crystal began in space group C2 with 8 atoms in the primitive cell, and ended within 0.03 Å of this higher symmetry.", "Neighbours: Na1 has 4 S at 2.73 Å [NaS₄ tetrahedron, angles 103 to 123°]. Na2 has 4 S at 2.83 Å [NaS₄ tetrahedron, angles 102 to 126°]. Cd has 4 S at 2.54 Å [CdS₄ tetrahedron, angles 105 to 119°]. Sn has 4 S at 2.40 Å [SnS₄ tetrahedron, angles 106 to 116°]. S has 1 Sn at 2.40 Å, 1 Cd at 2.54 Å and 2 Na at 2.73 and 2.83 Å.", "Formation energy: −0.951 eV per atom, from bcc Na (space group Im-3m), hcp Cd (space group P6_3/mmc), grey Sn (space group Fd-3m) and orthorhombic S₈ (space group Fddd).", "Magnetism: no moments survive from a start with parallel spins.", "Band gap (r²SCAN): 2.45 eV, direct, at Γ.", "Band gap in r²SCAN, with spin–orbit coupling: 2.45 eV, against 2.45 eV without it. With it the gap is direct, or nearly so.", "In r²SCAN the coupling raises the formation energy by 0.002 eV per atom, to −0.949."]}, "run_times": {"this_calculation": ["r²SCAN single point, 2 runs (8 atoms): 8 s (3×3×3 k-mesh) and 16 s (48 k-points, spin-polarised) on 4 vCPUs (Intel Xeon).", "r²SCAN relaxation, 3 runs (8 atoms): from 14 s (48 k-points, 6 steps) to 25 s (180 k-points, 2 steps) on 4 vCPUs (Intel Xeon 6975P-C), summing to 56 s.", "r²SCAN single point with band energies (8 atoms, 48 k-points, bands at 109 k-points): 10 s on 16 vCPUs (AMD EPYC).", "r²SCAN single point with band energies (8 atoms, 48 k-points, bands at 5 k-points): 12 s on 4 vCPUs (Intel Xeon Platinum 8259CL).", "r²SCAN+SOC single point with band energies (8 atoms, 3×3×3 k-mesh, bands at 10 k-points): 24 s on 4 vCPUs (Intel Xeon).", "Together these used 10 vCPU-minutes."]}}